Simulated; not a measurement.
{"formula": "Nb6PdPt", "space_group": "I4/mmm", "property": "plasma frequency and Fermi velocity", "method": {"name": "r²SCAN", "program": "The DFT code and BoltzTraP2 26.3.1", "known_error": "In our tests on 28 metals, its plasma frequencies missed the measured ones by 13% in the median and were mostly too high, most of all in the magnets Fe and FeSn, at 1.7 and 2.6 times the measured."}, "notes": ["BoltzTraP2 interpolated the bands from 2326 irreducible k-points. The sums over the Fermi surface are at 300 K, without spin–orbit coupling. The plasma frequency is Drude's, unscreened. All electrons are taken to have one mean free path λ, which isn't calculated. Correlations that make electrons heavier are left out."], "values": {"plasma_frequency_eV": 4.27, "rms_fermi_velocity_1e5_m_per_s": 3.36, "resistivity_times_mean_free_path_1e-16_ohm_m2": 10.5, "lowest_plasma_frequency_eV": 4.12, "highest_plasma_frequency_eV": 4.34, "resistivity_times_mean_free_path_along_best_axis_1e-16_ohm_m2": 9.88, "resistivity_times_mean_free_path_along_worst_axis_1e-16_ohm_m2": 11.8}, "structure": {"cell": {"a": 4.693, "c": 12.561}, "sites": [["Nb", "4e", 0, 0, 0.25], ["Nb", "8g", 0, 0.5, 0.1269], ["Pd", "2a", 0, 0, 0], ["Pt", "2b", 0, 0, 0.5]], "relaxed_in": "r²SCAN", "starting_structure": "a calculated one from the Alexandria database"}, "ground_state": {"method": "r²SCAN", "program": "dft", "energy_above_hull_meV_per_atom": 106, "magnetic_order": "none"}, "notes_on_the_results": {"notes": ["The plasma frequency is 4.34 eV in the ab plane and 4.12 along c, with a root mean square of 4.27. On their own k-mesh, these sums have 1.07 states per eV and atom at the Fermi level.", "The resistivity times λ is 9.88 × 10⁻¹⁶ Ω m² in the ab plane and 11.8 along c, with a harmonic mean of 10.5.", "The remaining notes are on the crystal's structure and ground state.", "Another structure of this formula, one from the Materials Project in space group Pm-3, lies 82 meV per atom below the crystal."]}, "run_times": {"this_property": ["r²SCAN single point with band energies, 2 runs (8 atoms, 400 k-points): 17 s (bands at 60 k-points) and 35 s (bands at 153 k-points) on 4 vCPUs (Intel Xeon).", "r²SCAN single point with band energies, 8 runs (8 atoms, 400 k-points): from 12 s (bands at 338 k-points) to 35 s (bands at 1,163 k-points) on 16 vCPUs (Intel Xeon), summing to 2.9 min.", "BoltzTraP2, band interpolation and Boltzmann transport, 5 runs (8 atoms): from 3 s (8 bands, 60 irreducible k-points) to 36 s (9 bands, 2,326 irreducible k-points) on 4 vCPUs (AMD EPYC), summing to 56 s.", "Together these used 54 vCPU-minutes."]}}